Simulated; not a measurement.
{"formula": "ZnBrCl", "space_group": "Cmc2_1", "property": "one free layer's structure and bands, and the energy to peel it off the crystal", "method": {"name": "r²SCAN+rVV10, with HSE06 for the gap that is marked so", "program": "dft", "known_error": "In our tests its exfoliation energies lay within the wide scatter of measurements for three crystals and 35% under the one measurement for a fourth, the gaps of 11 monolayers were on average a fifth narrower than tunnelling spectra give on a substrate (which itself narrows them), and the ionisation energies of three dichalcogenides were within 0.15 eV of the usual values on a substrate, so that with the narrow gaps their affinities came out 0.4 to 0.6 eV too large, while wide-gap BN's ionisation energy was 1.5 eV too small. Those tests were all without HSE06."}, "notes": ["The layer's values leave out spin–orbit coupling.", "The shortest contact between the crystal's layers is Br–Cl.", "The layer was relaxed with about 14 Å of vacuum between its images, keeping its symmetry, and wasn't tested for distortions or unstable vibrations. Its cell is converged to about 0.3% by its stress, with any steps made between relaxations in fixed cells.", "The space group and the ground state are the bulk crystal's, as are the sizes of the errors in the later notes, though their warnings about the method hold for the layer too.", "The remaining notes are on the crystal's structure and ground state.", "The gap of a halide in r²SCAN+rVV10 is typically 25 to 35% too narrow, by our tests."], "caution": "Some of these results are doubtful; see the notes after them.", "values": {"exfoliation_energy_meV_per_Å2": 11.8, "exfoliation_energy_meV_per_atom": 45, "layer_band_gap_eV": 4.62, "layer_gap_is_direct": true, "layer_valence_top_at": "Γ", "layer_conduction_bottom_at": "Γ", "layer_band_gap_hse06_eV": 5.4, "layer_ionisation_energy_eV": 7.66, "layer_electron_affinity_eV": 3.04, "layer_magnetic_order": "none", "layer_thickness_between_outermost_nuclei_Å": 4.8, "layer_strain_when_freed_percent": {"least": 0.2, "greatest": 1.3}, "layer_spacing_in_the_crystal_Å": 7.12, "shortest_contact_between_layers_Å": 3.67}, "structure": {"free_layer": {"layer_group_in_its_standard_setting": "pm2_1b", "cell": {"a": 3.804, "b": 6.066, "gamma": 90.0}, "columns": ["element", "x", "y", "height_Å"], "atoms": [["Zn", 0.0, 0.5611, -1.119], ["Zn", 0.0, 0.0611, 1.119], ["Br", 0.5, 0.441, -2.4], ["Br", 0.5, 0.941, 2.4], ["Cl", 0.0, 0.9379, -1.021], ["Cl", 0.0, 0.4379, 1.021]], "relaxed_in": "r²SCAN+rVV10"}, "bulk_crystal": {"cell": {"a": 3.799, "b": 14.232, "c": 5.986}, "sites": [["Zn", "4a", 0, 0.0815, 0], ["Br", "4a", 0, 0.3278, 0.3805], ["Cl", "4a", 0, 0.0697, 0.3811]], "relaxed_in": "r²SCAN+rVV10", "starting_structure": "a calculated one from the Alexandria database"}}, "ground_state": {"method": "r²SCAN+rVV10", "program": "dft", "energy_above_hull_meV_per_atom": 3, "magnetic_order": "none"}, "notes_on_the_results": {"notes": ["Where the edges lie is less sure than the gap, since other valleys may come close.", "In HSE06, by the DFT code, at the same positions and without spin–orbit coupling, the layer's gap is 5.40 eV, direct or nearly so. The crystal's gap in HSE06 is 4.97 eV.", "The remaining notes are on the crystal's structure and ground state.", "The crystal's relaxation began in space group P2_1 with 6 atoms in the primitive cell, and ended within 0.03 Å of the higher symmetry of space group Cmc2_1.", "Learned potentials relaxed some other structures of this formula and put them higher, and DFT didn't calculate them, so one may still be lower."]}, "run_times": {"this_property": ["r²SCAN+rVV10 single point, 7 runs (6 atoms): from 8 s (96 k-points) to 17 s (24 k-points, cell with vacuum) on 4 vCPUs, summing to 81 s.", "r²SCAN+rVV10 relaxation in a fixed cell, 4 runs (6 atoms, 24 k-points, cell with vacuum, 4 steps): 12 to 21 s each on 4 vCPUs, summing to 62 s.", "r²SCAN+rVV10 single point with band energies (6 atoms, 24 k-points, bands at 57 k-points, cell with vacuum): 8 s on 16 vCPUs (AMD EPYC).", "r²SCAN+rVV10 single point with band energies (6 atoms, 24 k-points, bands at 8 k-points, cell with vacuum): 15 s on 4 vCPUs (Intel Xeon).", "HSE06 single point with band energies (6 atoms, 15 k-points, bands at 3 k-points, cell with vacuum): 15 s on 16 vCPUs (AMD EPYC).", "HSE06 single point (6 atoms, 36 k-points): 9 s on 16 vCPUs (AMD EPYC).", "Together these used 19 vCPU-minutes."]}}